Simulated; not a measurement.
{"formula": "SrSc4Te6", "space_group": "Cmcm", "property": "relaxed structure and formation energy", "method": {"name": "r²SCAN+rVV10", "program": "dft"}, "notes": ["A learned potential took the relaxation's first steps, and DFT finished it. No distortion of lower symmetry was looked for, except any that an order of spins or orbitals brings, so the crystal may be unstable against one.", "The values with spin–orbit coupling rest on a further run, with no atom moved. All the others leave it out.", "The hull is built from a list of measured and predicted phases of these elements, in the same method. Most of those were relaxed by a learned potential and then loosely by DFT, which in a few left the potential's cell as it was.", "In our tests the cohesive energies of 22 transition metals missed by 0.4 eV per atom on average, and a compound carries its elements' errors in proportion.", "The states at the Fermi level are averaged over about 0.1 eV.", "A label such as Sc1 counts that element's sites, in the structure's order.", "The formation energy is relative to fcc Sr (ferromagnetic in r²SCAN+rVV10, unlike the real metal; the moments lower that metal by about 8 meV per Sr atom), hcp Sc (ferromagnetic in r²SCAN+rVV10, unlike the real metal; the moments lower that metal by about 40 meV per Sc atom) and trigonal Te.", "Our list of phases has no other structure of this formula, so none was compared."], "values": {"formation_energy_eV_per_atom": -1.497, "energy_above_hull_meV_per_atom": 59, "cohesive_energy_eV_per_atom": 4.57, "band_gap_eV": 0.0, "states_at_fermi_level_per_eV_per_atom": 0.5, "unenhanced_sommerfeld_coefficient_mJ_per_K2_per_mol_of_atoms": 1.17, "density_g_per_cm3": 5.48, "volume_Å3_per_atom": 28.47, "magnetic_order": "none", "formation_energy_with_spin_orbit_eV_per_atom": -1.488, "band_gap_with_spin_orbit_eV": 0.0, "states_at_fermi_level_with_spin_orbit_per_eV_per_atom": 0.5, "dimensions_of_bonding": 3, "is_polar": false, "nearest_neighbours_Å": {"Sc–Te": 2.86, "Sr–Te": 3.24}, "neighbours": {"Sr": "8 Te (2 at 3.24, 4 at 3.31 and 2 at 3.86 Å) [1 more Te at 4.40 Å]", "Sc1 and Sc2": "6 Te at 2.86 to 3.00 Å [ScTe₆ octahedron, angles 86 to 94°]", "Te1": "6 Sc (4 at 2.97 and 2 at 3.00 Å)", "Te2": "2 Sc at 2.86 Å (141° apart) and 2 Sr at 3.24 Å", "Te3": "5 Sc (3 at 2.95 and 2 at 2.96 Å) and 1 Sr at 3.86 Å", "Te4": "3 Sc at 2.90 Å and 2 Sr at 3.31 Å"}, "lowest_mixture_of_other_formulas": [{"formula": "Sc5Te6", "space_group": "P-3m1", "share_of_atoms": 0.5, "formation_energy_eV_per_atom": -1.443, "structure_is_by_analogy": true}, {"formula": "Sc3Te4", "space_group": "Pbam", "share_of_atoms": 0.318, "formation_energy_eV_per_atom": -1.455, "structure_is_by_analogy": true}, {"formula": "SrTe", "space_group": "Fm-3m", "share_of_atoms": 0.182, "formation_energy_eV_per_atom": -2.04, "structure_is_from": "the Materials Project"}], "energy_above_that_mixture_meV_per_atom": 59}, "structure": {"cell": {"a": 4.208, "b": 13.749, "c": 21.651}, "sites": [["Sr", "4c", 0, 0.1577, 0.25], ["Sc", "8f", 0, 0.0924, 0.6255], ["Sc", "8f", 0, 0.3595, 0.5371], ["Te", "4a", 0, 0, 0], ["Te", "4c", 0, 0.8373, 0.25], ["Te", "8f", 0, 0.2692, 0.0864], ["Te", "8f", 0, 0.4555, 0.6562]], "relaxed_in": "r²SCAN+rVV10", "before_relaxation": {"source": "a calculated one from the Alexandria database", "space_group": "Cmcm", "cell": {"a": 4.231, "b": 13.792, "c": 21.827}, "sites": [["Sr", "4c", 0, 0.157, 0.25], ["Sc", "8f", 0, 0.0923, 0.6251], ["Sc", "8f", 0, 0.3585, 0.5364], ["Te", "4a", 0, 0, 0], ["Te", "4c", 0, 0.8377, 0.25], ["Te", "8f", 0, 0.2684, 0.0869], ["Te", "8f", 0, 0.4553, 0.6556]]}}, "notes_on_the_results": {"notes": ["Through its 8 Te, Sr shares faces with 2 Sr, edges with 10 Sc, and corners with 6 Sc. Through its 6 Te, Sc1 shares edges with 3 Sr and 7 Sc, and corners with 2 Sr and 4 Sc (Sc–Te–Sc 141 to 180°). Through its 6 Te, Sc2 shares edges with 2 Sr and 10 Sc, and corners with 1 Sr and 4 Sc (Sc–Te–Sc 175 to 180°).", "No lower state came from starting with parallel or opposed spins."], "on_the_method": {"known_error": "On compounds with a large volume per atom in our tests, it missed measured formation enthalpies by 0.06 eV per atom and volumes by 1.7% on average. Its competing phases and elements may have used any of our builds. Put on one zero, their energies agreed within 0.13 meV per atom in nine of ten, but about one magnetic run in fifty ended in another state."}}, "run_times": {"relaxation_and_ground_state": ["The learned potential PET-MAD, first guess at the structure, which DFT may not use (22 atoms): 14 s on 4 vCPUs (Intel Xeon).", "r²SCAN+rVV10 single point, 14 runs: from 7 s (22 atoms, 96 k-points, light settings) to 2.2 min (44 atoms, 48 k-points, spin-polarised, light settings) on 16 vCPUs, summing to 9.6 min.", "r²SCAN+rVV10 relaxation (22 atoms, 96 k-points, 5 steps): 74 s on 16 vCPUs (Intel Xeon).", "r²SCAN+rVV10 single point with band energies (22 atoms, 80 k-points, bands at 122 k-points): 72 s on 16 vCPUs (Intel Xeon).", "r²SCAN+rVV10 single point with density of states (22 atoms, 54 k-points, 432-point k-mesh for the density of states): 25 s on 16 vCPUs (Intel Xeon).", "r²SCAN+rVV10+SOC single point with density of states (22 atoms, 54 k-points, 432-point k-mesh for the density of states): 5.0 min on 16 vCPUs (Intel Xeon).", "Together these used 4.7 vCPU-hours."]}}